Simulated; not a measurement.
{"formula": "Rh5CuAl4", "space_group": "P4/mmm", "property": "Bader charges", "method": {"name": "r²SCAN, with Bader's analysis of the density", "program": "our DFT code", "known_error": "In our tests on over 100 crystals, our DFT code's and VASP's mean charges of an element differed by 0.01 e in the median, and by about 0.3 e at most, in perchlorates, where our DFT code's match a calculation with all the electrons."}, "notes": ["Sites are numbered by element in the order of the structure's list, and are given only where an element's atoms differ by 0.05 e or more.", "A Bader charge is not an oxidation state: in a salt it's usually smaller, and in an alloy it also counts how the atoms share the space.", "Our own script averages the atoms' charges, and gives any maximum of the density on a bond between two like atoms of a non-metal or metalloid to those atoms.", "Electrons between the atoms, as in an electride, count as an atom's unless the density has a maximum there."], "values": {"mean_charges_e": {"Rh": -1.71, "Cu": 0.17, "Al": 2.1}, "charges_of_unlike_sites_e": {"Rh1": -2.0, "Rh2": -1.96, "Rh3": -1.32}, "mean_basin_volumes_Å3": {"Rh": 20.1, "Cu": 10.7, "Al": 4.9}}, "structure": {"cell": {"a": 2.972, "c": 14.828}, "sites": [["Rh", "1a", 0, 0, 0], ["Rh", "2g", 0, 0, 0.1993], ["Rh", "2g", 0, 0, 0.3979], ["Cu", "1d", 0.5, 0.5, 0.5], ["Al", "2h", 0.5, 0.5, 0.1017], ["Al", "2h", 0.5, 0.5, 0.3058]], "relaxed_in": "r²SCAN", "starting_structure": "a calculated one from the Open Quantum Materials Database"}, "ground_state": {"method": "r²SCAN", "program": "our DFT code", "energy_above_hull_meV_per_atom": 26, "magnetic_order": "none"}, "run_times": {"this_property": ["Our DFT code, r²SCAN single point with Bader charges (10 atoms, 676 k-points): 25 s on 4 vCPUs (AMD EPYC)."]}}